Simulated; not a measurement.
{"film": "Rh", "face": "Rh(211)", "precursor": "Rh(EtCp)(chd)", "co_reactants": ["O3", "H2"], "abbreviations": {"EtCpH": "1-ethylcyclopentadiene, C7H10", "EtCp": "ethylcyclopentadienyl, C7H9", "chd": "1,3-cyclohexadiene, C6H8", "C6H6": "benzene, C6H6"}, "about": "A calculated cycle of thermal atomic layer deposition (ALD), in growth on one face of the film itself, so it says nothing of nucleation on another material. Its values are calculated, and use a measurement only where they say so. The precursor and the process may never have been tried, and volatility wasn't calculated. * marks an adsorbed species, (g) a gas and (s) a solid. Formulas show which atoms are joined, and no multiple bonds.", "caveat": "In rev-vdW-DF2's tests of this slab with Cl, CO and an adatom, a finer k-mesh than the energies' moved an energy of adsorption by up to 0.02 eV (1.3%), a wider cell (where the site was the same) by 0.006 eV (0.4%), and more held layers by 0.03 eV (1.7%), where the percentages are of those energies' mean size. The clean slab has no moment in rev-vdW-DF2, but r²SCAN+rVV10 has a magnetic state that is 2 meV an atom lower, which isn't used.", "series": ["Thermal ALD on Rh(211) with O3 and then H2, in which the metal's precursor changes", "Thermal ALD on Rh(211) from Rh(EtCp)(chd), in which the co-reactant changes", "Thermal ALD from Rh(EtCp)(chd) and O3 and then H2, in which the film or its face changes"], "conditions": "Rh(EtCp)(chd) at 10 Pa for 2 s, then O3 at 100 Pa for 10 s, then H2 at 100 Pa for 10 s, each followed by 5 s in vacuum.", "method": {"slab": "The slab was cut from the crystal at rev-vdW-DF2's lattice (a = 3.811 Å), and is 8.4 Å thick, with its lowest 50% of atoms held. It has (111) terraces three atoms wide, between (100) steps.", "dft": "Plane-wave PAW DFT in our DFT code. Each adsorbed fragment and each step was calculated alone on a slab about 11 to 14 Å wide. Learned potentials proposed poses and paths, and rev-vdW-DF2 gave the structures and the adsorbates' harmonic vibrations. r²SCAN+rVV10, optB88-vdW and RPBE are single points on those. optB88-vdW is close kin to rev-vdW-DF2, so their agreement shows little. RPBE has no dispersion, and can leave a molecule unbound on those structures, which acts as a false barrier to its landing, so its kinetics means little for bulky precursors.", "network": "The steps were listed by rule: the loss of each ligand, the scissions of small fragments, chosen transfers of H and of ligands, and the ways to volatile products. A step outside that list may be faster. A metal complex or silane that any of our cycles doses is taken only in the pose in which it lands, even where a step makes it on the face. Some have a form that is lower by 0.2 to about 2 eV, so such a step can be far too slow. A larger ligand breaks down only by the one or two routes that a rough search with the learned potential PET-MAD found easiest, and takes H in one order. That choice matters: for one Ru precursor, adding other cycles' carbon fragments cut the growth 7 to 600 times, and the precursor's own deposition thousands of times.", "rates": "Harmonic transition-state theory, on the adsorbates' own modes less a saddle's lowest, with those under 50 cm⁻¹ raised to that, and ideal gases with their full entropy. There's no tunnelling, and equivalent paths count once. Diffusion and a molecule's landing in its adsorbed state are assumed to have no barrier. An atom joins or leaves a solid, with no barrier, as a bare adatom. On a flat face a lone one usually lies well above the solid, so the last ligand may leave more easily at a real step or island. A metal atom can also do so with one of the face's O, as at a kink, and in a further run with one halogen. Either can give etching, which may or may not be real. Where DFT's layers of a compound film's own elements, or of Al or Zn, gather into islands, atoms also pass straight between those and the solids, which can speed etching as well as growth, though a step's values are a lone adatom's. Other atoms first have to leave theirs.", "simulation": "Our own mean-field rate equations, with 15 sites a nm² and nothing fitted to measurements, ran from the clean face for up to 100 cycles. Residues can go on building up for thousands, so even a growth that isn't marked as still changing may later fall, or stop. By-products never return, one with a metal, Si or B but no C or H leaves no faster than its vapour pressure in that functional allows (where it isn't also a reactant, and the calculated solids and 100 Pa of O2 can make it up; RPBE's is often many powers of ten above the others', and can give false etching), and the face keeps its structure. In a cycle, residues stay on top and block the face, and a solid that their chemical potentials favour is only noted. The precursor was also run by itself, on the steps that all its cycles on this face share, and once more with its metal's carbides, nitrides, oxides and phosphides free to grow and one atomic layer of the film within reach. Any carbon of its own can also become graphite, with no barrier, in a third such run, and in no other. In those three its own O, and its N except on a nitride, are crowded as its other fragments are. No other solid has a surface of its own, so the model can miss the growth of an oxide that ends a real window. The cycles ended sooner only where they repeated exactly, or were very slow to integrate. Any others are marked as still changing if their deposit varied by over 5% plus 0.005 atoms a nm² in the last 30, unless they swing. A swing's mean can depend on the time steps. Bare foreign adatoms that are under 1e-20 a site name no solid, unless the face also holds islands of them, or bare carbon chains.", "crowding": "A fragment's binding weakens as in DFT's layers of it, or of one with the same two or more atoms other than H, and steeply beyond the densest, which a small cell can make too sharp for a large ligand. Any other, and NH3, is raised by the layer's spreading pressure times its van der Waals footprint, and if it's volatile by at most its binding. Any attraction in DFT's layers is left out, unless single atoms gather into islands. A gas with a calculated vapour pressure counts as volatile above 1e-4 Pa, a sharp switch that can itself start or stop the growth. Only this cycle's own layers lend their curves, so another cycle on this face may crowd the same fragment differently. A molecule that may lie on top of the layer takes almost no room, so one that evaporates slowly can pile up past a layer. A metal complex's saddle is raised as its reactants are, and any other by the mean of its two sides. There are no hydrogen bonds between unlike species, so NH3 and H2O are hindered too much. In 5678 of our rev-vdW-DF2 calculations of a fragment or a saddle in a layer of another, made after this rule was chosen, the mean rise was 0.52 eV, and 0.80 eV by this rule, whose mean error was 0.50 eV (77% of the rises' mean size). 40% of those layers were of O, CO, Cl or F, and 75% on pure metals. A full layer can jam, since a step's products need their whole size in it, which can give a false lack of growth. Growth can be very sensitive to those sizes: making one residue 7% smaller cut one cycle's a hundredfold, and giving fragments that differ only in H their own sizes, in place of one, moved some onsets by over 200 K, in several functionals alike. The model also assumes that H crowds only H, that bare metal atoms crowd only each other, that a co-reactant's own O, N, halogen, Si, B, Al or Zn species crowd only each other (but for O beside a halide or oxide precursor), and that all the rest crowd each other. In DFT's layers those groups do crowd each other. The assumption stands in for a real layer's defects and for reactions on top of it, so the groups' amounts can add up to more than a real face holds. One further run has a single group. Where a layer was calculated in two cells, and its lone fragment binds more strongly in the wider one than in the narrower, that gain is left out, as is any smaller repulsion."}, "checks_against_measurements": ["This model missed our pass mark against published processes (70% of each outcome right, and temperatures within 50 K, better than guessing their median and 75% in order). So did an earlier version, whose cases guided its changes. It ran at its own doses, on flat faces, and is fitted to no case, but wasn't built blind to any. Growth counted, self-limited or not, at any temperature that the paper tried, unless one foreign solid stayed favoured. The figures are rev-vdW-DF2's. Its new cases are too few for a pass. Of 6 processes that grew the metal, it grew it in 3, but all of those are just old cases with one more dose. In 6 that grew an oxide or a nitride, it grew no metal, but nothing else either. For 7 precursors, its temperatures of decomposition were a mean 219 K from the published ones (42% of the absolute temperature; +162 K with its sign), or 120 K (23%; +40 K) if their carbon can become graphite, against 85 K for guessing their median. Many of the published ones are only upper bounds, and one is disputed. On the old cases, which are no test of the changes, it grew the metal in 19 of the 24 that did (RPBE in 4, and rev-vdW-DF2 in 2 if every adsorbate crowds every other), and wrongly in 3 of the 11 that didn't. It was off by 78 K (16%; +58 K) in 18 lowest reported temperatures of growth, against 47 K for guessing, and by 267 K (50%; +255 K) in 8 of decomposition, or 126 K (24%; +37 K) with graphite, against 86 K. Temperatures outside 50 to 650 °C count as those ends, and without graphite 9 of the 15 precursors didn't decompose below 650 °C. Most of the processes that grew the metal burn the ligands of Ru, Rh or Ir, and none confirms the model's growth from a chloride, or of a silicide or an aluminide.", "Against the tabulated enthalpies of 26 whole reactions of 12 precursors (halides, carbonyls and RuO₄), for each molecule of precursor, the mean absolute error was 1.57 eV (47% of the mean size) in rev-vdW-DF2, 1.59 (47%) in r²SCAN+rVV10, 1.94 (57%) in optB88-vdW and 1.76 (52%) in RPBE. Every one was too far uphill in every method, so the methods' spread doesn't show this error. VASP repeated three of them in all but RPBE, and was a further 0.05 to 0.36 eV uphill (2% to 13% of the error). In rev-vdW-DF2, 93 differences between them of over 0.3 eV (5.1 on average) were 15% off, and 95% had the right sign. So rev-vdW-DF2 missed our pass mark (0.5 eV and 15%). For 3 that burn two precursors' ligands, the mean absolute error was 5.53 eV (8.9% of the mean size) in rev-vdW-DF2, 4.46 (7.1%) in r²SCAN+rVV10, 5.67 (9.1%) in optB88-vdW and 4.88 (7.8%) in RPBE. So rev-vdW-DF2 missed our pass mark (the same).", "Against 15 barriers of small molecules on Ru, Rh, Ir and NiAl, derived from measurements (three are those of functionals that match molecular beams, one of them RPBE), the mean absolute error was 0.41 eV (46% of the mean size) in rev-vdW-DF2, 0.50 (55%) in r²SCAN+rVV10, 0.35 (39%) in optB88-vdW and 0.16 (18%) in RPBE. On average rev-vdW-DF2 put the 7 from the gas 0.56 eV (77%) too low, the 5 splittings on the surface 0.29 eV (31%) too low and the 3 recombinations 0.28 eV (22%) too high. In rev-vdW-DF2, 29 differences between them of over 0.2 eV (0.87 on average) were 58% off, and 86% had the right sign. So rev-vdW-DF2 missed our pass mark (0.2 eV and 25%, with differences under 50% off and 85% right in sign). RPBE met it. Trends between faces are barely tested. No measured case had a halogen, a precursor or a large ligand, or was on Mo or a silicide.", "Against 9 binding energies of H, O and small molecules on Ru, Rh and Ir, derived from measurements, the mean absolute error was 0.33 eV (29% of the mean size) in rev-vdW-DF2, 0.49 (43%) in r²SCAN+rVV10, 0.33 (29%) in optB88-vdW and 0.29 (25%) in RPBE. In rev-vdW-DF2, all of them were too strong. RPBE's error is mostly that of NH₃ and two alkanes, which it binds too weakly or not at all. In rev-vdW-DF2, 7 differences between them of over 0.2 eV (0.61 on average) were 25% off, and 100% had the right sign. So rev-vdW-DF2 missed our pass mark (0.2 eV and 25%, with differences under 50% off and 85% right in sign). Trends between faces are barely tested. No measured case had a halogen, a precursor or a large ligand, or was on Mo or a compound."], "this_network": {"fragments": 128, "steps": {"with a saddle": 215, "with no saddle on their lowest proposed path": 2, "with an estimated top": 2, "left out for want of a value": 1}, "layers": 12, "left_out": ["Rh(EtCp)(chd)* + O* → Rh(EtCp)* + cyclo[CH(O)CHCH2CH2CHCH]*"]}, "how_steps_are_given": "Each functional's list is the reaction energy and the barrier (electronic, in eV), and log10 of the rate constant per second at 200, 300 and 400 °C. All are for the bare face, and count from reactants that lie apart, so crowding changes them. A rate is the constant times each reactant's coverage, and a landing's is for one site at its dose's pressure. The bonds and the prefactor are rev-vdW-DF2's, and the prefactor goes with the electronic barrier at 300 °C. The lists of fastest steps rank only scissions, chosen transfers and desorption, and not additions or most other reverse steps, which may be faster.", "cycle": {"simulation": "rev-vdW-DF2's at 275 °C", "outcome": "self-limited growth", "its last cycle's balance for each Rh atom, to two figures, without traces but with side reactions, which an endless supply of gas can make huge": "Rh(EtCp)(chd)(g) + 38000 O3(g) + 7.1 H2(g) → Rh(s) + 0.46 C6H6(g) + 10 CO2(g) + 0.055 CO(g) + 57000 O2(g) + 14 H2O(g)", "route": "One closed route along that cycle's net flows, for one unit of Rh. Others run beside it, so its net reaction needn't be the balance. On balance this route takes up no H2.", "net": {"reaction": "Rh(EtCp)(chd)(g) + 69/2 O3(g) → Rh(s) + 13 CO2(g) + 69/2 O2(g) + 17/2 H2O(g)", "electronic energy, and free energy at 200, 300 and 400 °C with each gas at 1 bar, in eV": {"rev-vdW-DF2": [-116.89, -130.57, -133.55, -136.45], "r²SCAN+rVV10": [-133.14, -146.83, -149.81, -152.71], "optB88-vdW": [-118.72, -132.4, -135.38, -138.29], "RPBE": [-121.72, -135.41, -138.38, -141.29]}, "agreement": "The functionals agree on the sign at 300 °C, where they differ by up to 16.26 eV, or 12% of its mean size.", "by_other_methods": {"about": "Enthalpy at 298 K, partly from measurement. The gases and the solid's free atoms are in each method, in Gaussians, with rev-vdW-DF2's vibrations. The atoms condense by their elements' measured enthalpies of sublimation (CRC Handbook, 2000), and a compound forms from its elements in rev-vdW-DF2. It has no spin–orbit coupling, whose lowering of a heavy atom would put deposition further downhill. No rate or simulation uses it. Against the tabulated enthalpies of 12 reductions of gaseous halides and oxides by H₂, the mean absolute error was 0.46 eV (20% of the mean size) in ωB97M-V, 0.55 (23%) in ωB97M(2) and 0.35 (15%) in CCSD(T). So ωB97M-V missed our pass mark (0.5 eV and 15%). On the 26 reactions by which the slabs' methods were checked, the mean absolute error was 0.72 eV (21% of the mean size) in ωB97M-V, 0.85 (25%) in ωB97M(2) and 0.32 (9.4%) in CCSD(T). On the 3 that burn ligands, the mean absolute error was 1.68 eV (2.7% of the mean size) in ωB97M-V, 1.68 (2.7%) in ωB97M(2) and 0.32 (2.1%) in CCSD(T) (on the 1 that gave a value). No scored case had Rh or Ir.", "enthalpy_at_25_°C_eV": {"CCSD(T)": -129.67, "ωB97M-V": -140.29, "ωB97M(2)": -138.5}}}, "doses": [{"dose": "Rh(EtCp)(chd)", "sum": "Rh(EtCp)(chd)(g) → Rh(s) + 7/5 CCHCHCHC* + 6/5 CCHCHCC* + 26/5 H2(g)", "steps": [{"step": "Rh(EtCp)(chd)(g) → Rh(EtCp)(chd)*", "rev-vdW-DF2": [-3.63, 0.0, 3.7, 3.6, 3.6], "r²SCAN+rVV10": [-4.24, 0.0, 3.7, 3.6, 3.6], "optB88-vdW": [-3.56, 0.0, 3.7, 3.6, 3.6], "RPBE": [-0.45, 0.0, 3.6, 2.6, 2.0]}, {"step": "Rh(EtCp)(chd)* → Rh(EtCp)* + chd*", "note": "Its top is the highest of several saddles.", "rev-vdW-DF2": [-1.78, 0.13, 12.4, 12.6, 12.8], "r²SCAN+rVV10": [-1.86, 0.15, 12.2, 12.5, 12.7], "optB88-vdW": [-1.83, 0.06, 13.0, 13.1, 13.1], "RPBE": [-2.2, 0.04, 13.0, 13.1, 13.1], "bonds_at_the_saddle": "Rh–C 2.62 Å", "log10_prefactor": 13.8}, {"step": "Rh(EtCp)* → Rh(cyclo[C(CHCH3)CHCHCHCH])* + H*", "rev-vdW-DF2": [-0.35, 0.57, 8.2, 9.1, 9.7], "r²SCAN+rVV10": [-0.44, 0.57, 8.2, 9.0, 9.6], "optB88-vdW": [-0.27, 0.65, 7.4, 8.3, 9.1], "RPBE": [-0.13, 0.58, 8.1, 8.9, 9.6], "bonds_at_the_saddle": "C–H 1.43 Å", "log10_prefactor": 14.0}, {"step": "Rh(cyclo[C(CHCH3)CHCHCHCH])* → Rh* + cyclo[C(CHCH3)CHCHCHCH]*", "rev-vdW-DF2": [0.1, 0.47, 8.1, 9.0, 9.6], "r²SCAN+rVV10": [0.11, 0.48, 8.1, 8.9, 9.5], "optB88-vdW": [0.07, 0.46, 8.3, 9.1, 9.7], "RPBE": [0.23, 0.53, 7.5, 8.5, 9.1], "bonds_at_the_saddle": "Rh–C 2.89 Å", "log10_prefactor": 13.2}, {"step": "cyclo[C(CHCH3)CHCHCHCH]* → cyclo[C(CHCH2)CHCHCHCH]* + H*", "rev-vdW-DF2": [-0.35, 0.35, 9.9, 10.3, 10.7], "r²SCAN+rVV10": [-0.42, 0.31, 10.3, 10.7, 11.0], "optB88-vdW": [-0.28, 0.47, 8.6, 9.3, 9.8], "RPBE": [-0.34, 0.44, 9.0, 9.6, 10.0], "bonds_at_the_saddle": "C–H 1.37 Å", "log10_prefactor": 13.4}, {"step": "cyclo[C(CHCH2)CHCHCHCH]* → cyclo[C(CHCH)CHCHCHCH]* + H*", "rev-vdW-DF2": [0.24, 0.75, 6.3, 7.5, 8.3], "r²SCAN+rVV10": [0.16, 0.74, 6.3, 7.5, 8.3], "optB88-vdW": [0.36, 0.85, 5.2, 6.5, 7.5], "RPBE": [0.54, 0.96, 4.0, 5.5, 6.6], "bonds_at_the_saddle": "C–H 1.64 Å", "log10_prefactor": 14.0}, {"step": "cyclo[C(CHCH)CHCHCHCH]* → cyclo[C(CHCH)CCHCHCH]* + H*", "rev-vdW-DF2": [-0.11, 0.56, 9.0, 9.8, 10.3], "r²SCAN+rVV10": [-0.25, 0.49, 9.7, 10.4, 10.8], "optB88-vdW": [0.03, 0.7, 7.4, 8.5, 9.2], "RPBE": [0.29, 0.95, 4.8, 6.3, 7.4], "bonds_at_the_saddle": "C–H 1.58 Å", "log10_prefactor": 14.7}, {"step": "chd* → cyclo[CH2CHCHCHCHCH]* + H*", "rev-vdW-DF2": [-0.32, 0.42, 9.5, 10.1, 10.5], "r²SCAN+rVV10": [-0.4, 0.4, 9.8, 10.3, 10.6], "optB88-vdW": [-0.24, 0.52, 8.5, 9.2, 9.7], "RPBE": [-0.09, 0.6, 7.6, 8.5, 9.1], "bonds_at_the_saddle": "C–H 1.46 Å", "log10_prefactor": 13.8}, {"step": "cyclo[C(CHCH)CCHCHCH]* → cyclo[C(CHC)CCHCHCH]* + H*", "rev-vdW-DF2": [-0.07, 0.6, 7.8, 8.8, 9.5], "r²SCAN+rVV10": [-0.16, 0.6, 7.9, 8.8, 9.5], "optB88-vdW": [-0.02, 0.67, 7.1, 8.2, 8.9], "RPBE": [-0.14, 0.54, 8.5, 9.3, 9.9], "bonds_at_the_saddle": "C–H 1.60 Å", "log10_prefactor": 14.0}, {"step": "cyclo[CH2CHCHCHCHCH]* → C6H6* + H*", "rev-vdW-DF2": [-0.6, 0.38, 10.1, 10.6, 11.0], "r²SCAN+rVV10": [-0.7, 0.34, 10.5, 10.9, 11.3], "optB88-vdW": [-0.55, 0.46, 9.2, 9.8, 10.3], "RPBE": [-0.49, 0.5, 8.7, 9.5, 10.1], "bonds_at_the_saddle": "C–H 1.44 Å", "log10_prefactor": 13.9}, {"step": "cyclo[C(CHC)CCHCHCH]* → cyclo[C(CHC)CCCHCH]* + H*", "rev-vdW-DF2": [0.11, 0.68, 7.3, 8.3, 9.1], "r²SCAN+rVV10": [0.11, 0.73, 6.8, 7.9, 8.7], "optB88-vdW": [0.16, 0.75, 6.5, 7.7, 8.5], "RPBE": [0.15, 0.73, 6.7, 7.9, 8.7], "bonds_at_the_saddle": "C–H 1.57 Å", "log10_prefactor": 14.3}, {"step": "C6H6* → cyclo[CCHCHCHCHCH]* + H*", "rev-vdW-DF2": [0.23, 0.89, 5.6, 7.0, 8.0], "r²SCAN+rVV10": [0.06, 0.78, 6.8, 7.9, 8.8], "optB88-vdW": [0.37, 1.05, 3.9, 5.6, 6.8], "RPBE": [0.63, 1.29, 1.4, 3.5, 5.0], "bonds_at_the_saddle": "C–H 1.58 Å", "log10_prefactor": 14.8}, {"step": "cyclo[C(CHC)CCCHCH]* → CCHCHC(C)CHC*", "rev-vdW-DF2": [-0.38, 0.5, 8.5, 9.3, 9.9], "r²SCAN+rVV10": [-0.46, 0.55, 8.0, 8.9, 9.5], "optB88-vdW": [-0.39, 0.56, 7.9, 8.8, 9.5], "RPBE": [-0.37, 0.55, 8.0, 8.9, 9.5], "bonds_at_the_saddle": "C–C 1.86 Å", "log10_prefactor": 13.7}, {"step": "CCHCHC(C)CHC* → CCHCHCC* + CHC*", "rev-vdW-DF2": [-0.45, 1.13, 2.1, 4.1, 5.5], "r²SCAN+rVV10": [-0.55, 1.18, 1.5, 3.6, 5.1], "optB88-vdW": [-0.35, 1.21, 1.1, 3.3, 4.8], "RPBE": [-0.42, 1.2, 1.3, 3.4, 4.9], "bonds_at_the_saddle": "C–C 2.04 Å", "log10_prefactor": 14.0}, {"step": "cyclo[CCHCHCHCHCH]* → cyclo[CCCHCHCHCH]* + H*", "rev-vdW-DF2": [0.13, 0.75, 6.4, 7.6, 8.4], "r²SCAN+rVV10": [0.21, 0.81, 5.8, 7.1, 8.0], "optB88-vdW": [0.15, 0.81, 5.8, 7.1, 8.0], "RPBE": [0.03, 0.79, 6.0, 7.3, 8.1], "bonds_at_the_saddle": "C–H 1.59 Å", "log10_prefactor": 14.2}, {"step": "cyclo[CCCHCHCHCH]* → cyclo[CCCCHCHCH]* + H*", "rev-vdW-DF2": [0.3, 0.93, 4.8, 6.3, 7.4], "r²SCAN+rVV10": [0.26, 0.91, 5.1, 6.6, 7.6], "optB88-vdW": [0.26, 1.0, 4.1, 5.7, 6.9], "RPBE": [0.07, 1.04, 3.7, 5.4, 6.6], "bonds_at_the_saddle": "C–H 1.70 Å", "log10_prefactor": 14.5}, {"step": "cyclo[CCCCHCHCH]* → CCHCHCHCC*", "rev-vdW-DF2": [-0.63, 0.52, 7.7, 8.6, 9.2], "r²SCAN+rVV10": [-0.79, 0.48, 8.1, 8.9, 9.5], "optB88-vdW": [-0.44, 0.64, 6.4, 7.5, 8.3], "RPBE": [-0.25, 0.76, 5.2, 6.5, 7.4], "bonds_at_the_saddle": "C–C 1.87 Å", "log10_prefactor": 13.2}, {"step": "CCHCHCHCC* → CCHCHCHC* + C*", "rev-vdW-DF2": [-0.65, 1.23, 0.7, 2.9, 4.5], "r²SCAN+rVV10": [-0.75, 1.29, 0.1, 2.5, 4.1], "optB88-vdW": [-0.59, 1.25, 0.5, 2.8, 4.4], "RPBE": [-0.55, 1.14, 1.6, 3.7, 5.2], "bonds_at_the_saddle": "C–C 1.97 Å", "log10_prefactor": 13.8}, {"step": "CHC* + C* → CCHC*", "times": "3/5", "rev-vdW-DF2": [0.89, 1.95, -7.6, -3.9, -1.4], "r²SCAN+rVV10": [1.07, 2.07, -8.8, -5.0, -2.3], "optB88-vdW": [0.8, 2.01, -8.2, -4.4, -1.8], "RPBE": [0.83, 1.99, -8.0, -4.3, -1.7], "bonds_at_the_saddle": "C–C 1.80 Å", "log10_prefactor": 13.2}, {"step": "CCHC* + H* → CHCHC*", "times": "2/5", "rev-vdW-DF2": [-0.36, 0.61, 6.5, 7.7, 8.5], "r²SCAN+rVV10": [-0.32, 0.65, 6.1, 7.3, 8.2], "optB88-vdW": [-0.46, 0.63, 6.3, 7.5, 8.4], "RPBE": [-0.5, 0.63, 6.4, 7.5, 8.4], "bonds_at_the_saddle": "C–H 1.56 Å", "log10_prefactor": 13.0}, {"step": "CHCHC* + CHC* → CCHCHCHC*", "times": "2/5", "rev-vdW-DF2": [0.08, 1.25, -0.5, 1.8, 3.4], "r²SCAN+rVV10": [0.24, 1.39, -2.1, 0.5, 2.3], "optB88-vdW": [0.01, 1.25, -0.6, 1.7, 3.4], "RPBE": [0.09, 1.32, -1.3, 1.2, 2.9], "bonds_at_the_saddle": "C–C 2.01 Å", "log10_prefactor": 12.8}, {"step": "CCHC* + C* → CCHCC*", "times": "1/5", "rev-vdW-DF2": [0.58, 1.49, -2.5, 0.2, 2.2], "r²SCAN+rVV10": [0.74, 1.67, -4.4, -1.3, 0.8], "optB88-vdW": [0.57, 1.51, -2.7, 0.1, 2.0], "RPBE": [0.64, 1.52, -2.8, 0.0, 2.0], "bonds_at_the_saddle": "C–C 1.96 Å", "log10_prefactor": 13.3}, {"step": "CCHCC* + H* → CCHCHC*", "times": "1/5", "rev-vdW-DF2": [-0.57, 0.58, 6.7, 7.8, 8.6], "r²SCAN+rVV10": [-0.58, 0.64, 6.1, 7.3, 8.2], "optB88-vdW": [-0.7, 0.6, 6.5, 7.7, 8.5], "RPBE": [-0.71, 0.6, 6.6, 7.7, 8.5], "bonds_at_the_saddle": "C–H 1.64 Å", "log10_prefactor": 13.0}, {"step": "CCHCHC* + C* → CCHCHCC*", "times": "1/5", "rev-vdW-DF2": [0.3, 1.61, -3.7, -0.7, 1.4], "r²SCAN+rVV10": [0.46, 1.79, -5.6, -2.3, 0.0], "optB88-vdW": [0.18, 1.58, -3.4, -0.5, 1.6], "RPBE": [0.21, 1.61, -3.7, -0.7, 1.4], "bonds_at_the_saddle": "C–C 2.03 Å", "log10_prefactor": 13.4}, {"step": "2 H* → H2*, with no saddle by assumption", "times": "26/5", "note": "Many starts of H2* fell apart as they relaxed on the learned potential PET-MAD, so the simulation lets it split and rejoin with no saddle, beside any path that has one. DFT didn't test that.", "reaction_energy_eV": {"rev-vdW-DF2": 0.54, "r²SCAN+rVV10": 0.6, "optB88-vdW": 0.52, "RPBE": 0.48}}, {"step": "H2* → H2(g)", "times": "26/5", "rev-vdW-DF2": [0.59, 0.59, 8.3, 9.3, 10.0], "r²SCAN+rVV10": [0.75, 0.75, 6.5, 7.8, 8.7], "optB88-vdW": [0.52, 0.52, 9.0, 9.8, 10.4], "RPBE": [0.38, 0.38, 10.5, 11.1, 11.5], "log10_prefactor": 14.4}, {"step": "Rh* → Rh(s)", "reaction_energy_eV": {"rev-vdW-DF2": -0.4, "r²SCAN+rVV10": -0.39, "optB88-vdW": -0.38, "RPBE": -0.34}}]}, {"dose": "O3", "sum": "7/5 CCHCHCHC* + 6/5 CCHCHCC* + 69/2 O3(g) → 13 CO2(g) + 69/2 O2(g) + 33/10 H2O(g) + 26/5 O*", "steps": [{"step": "CCHCHCHC* → CHCHC* + CHC*", "times": "7/5", "rev-vdW-DF2": [-0.08, 1.17, 1.4, 3.5, 5.0], "r²SCAN+rVV10": [-0.24, 1.15, 1.6, 3.7, 5.1], "optB88-vdW": [-0.01, 1.24, 0.7, 2.9, 4.4], "RPBE": [-0.09, 1.22, 0.9, 3.0, 4.6], "bonds_at_the_saddle": "C–C 2.01 Å", "log10_prefactor": 13.8}, {"step": "O3(g) → O3*", "times": "69/2", "rev-vdW-DF2": [-3.05, 0.0, 5.1, 5.0, 5.0], "r²SCAN+rVV10": [-3.37, 0.0, 5.1, 5.0, 5.0], "optB88-vdW": [-3.12, 0.0, 5.1, 5.0, 5.0], "RPBE": [-2.37, 0.0, 5.1, 5.0, 5.0]}, {"step": "O3* → O2* + O*, with no saddle by assumption", "times": "69/2", "note": "Many starts of O3* fell apart as they relaxed on the learned potential PET-MAD, so the simulation lets it split and rejoin with no saddle, beside any path that has one. DFT didn't test that.", "reaction_energy_eV": {"rev-vdW-DF2": -2.81, "r²SCAN+rVV10": -2.96, "optB88-vdW": -2.83, "RPBE": -2.73}}, {"step": "CCHCHCC* + O* → CCHCHC(C)O*", "times": "6/5", "rev-vdW-DF2": [-0.11, 1.34, -1.1, 1.4, 3.1], "r²SCAN+rVV10": [-0.14, 1.49, -2.8, 0.0, 1.9], "optB88-vdW": [-0.12, 1.28, -0.6, 1.8, 3.5], "RPBE": [-0.1, 1.39, -1.7, 0.9, 2.7], "bonds_at_the_saddle": "C–O 2.01 Å", "log10_prefactor": 13.1}, {"step": "CCHCHC(C)O* → CHCHC* + CCO*", "times": "6/5", "rev-vdW-DF2": [-0.04, 1.1, 2.4, 4.4, 5.8], "r²SCAN+rVV10": [-0.06, 1.24, 0.9, 3.1, 4.7], "optB88-vdW": [-0.05, 1.04, 3.1, 5.0, 6.3], "RPBE": [-0.29, 0.87, 4.9, 6.5, 7.6], "bonds_at_the_saddle": "C–C 1.96 Å", "log10_prefactor": 14.1}, {"step": "CHCHC* + O* → CHCHCO*", "times": "13/5", "rev-vdW-DF2": [0.47, 1.35, -1.5, 0.9, 2.7], "r²SCAN+rVV10": [0.49, 1.38, -1.9, 0.7, 2.5], "optB88-vdW": [0.41, 1.37, -1.8, 0.7, 2.5], "RPBE": [0.44, 1.55, -3.6, -0.8, 1.2], "bonds_at_the_saddle": "C–O 1.95 Å", "log10_prefactor": 12.8}, {"step": "CHCHCO* → C2H2* + CO*", "times": "13/5", "rev-vdW-DF2": [-1.02, 0.44, 9.1, 9.8, 10.4], "r²SCAN+rVV10": [-1.07, 0.43, 9.2, 9.9, 10.5], "optB88-vdW": [-0.97, 0.51, 8.3, 9.2, 9.9], "RPBE": [-1.09, 0.49, 8.6, 9.4, 10.0], "bonds_at_the_saddle": "C–C 1.77 Å", "log10_prefactor": 13.7}, {"step": "CCO* → CO* + C*", "times": "6/5", "rev-vdW-DF2": [-0.96, 0.45, 8.7, 9.5, 10.1], "r²SCAN+rVV10": [-1.08, 0.47, 8.5, 9.4, 10.0], "optB88-vdW": [-0.93, 0.45, 8.7, 9.5, 10.1], "RPBE": [-1.0, 0.44, 8.8, 9.6, 10.2], "bonds_at_the_saddle": "C–C 1.90 Å", "log10_prefactor": 13.5}, {"step": "C2H2* → CHC* + H*", "times": "13/5", "rev-vdW-DF2": [-0.43, 0.21, 12.4, 12.6, 12.7], "r²SCAN+rVV10": [-0.5, 0.18, 12.7, 12.8, 12.9], "optB88-vdW": [-0.37, 0.28, 11.5, 11.9, 12.1], "RPBE": [-0.44, 0.2, 12.4, 12.6, 12.7], "bonds_at_the_saddle": "C–H 1.55 Å", "log10_prefactor": 14.4}, {"step": "CHC* + O* → CHCO*", "times": "4", "rev-vdW-DF2": [0.33, 1.75, -5.6, -2.4, -0.1], "r²SCAN+rVV10": [0.32, 1.8, -6.2, -2.8, -0.5], "optB88-vdW": [0.32, 1.77, -5.8, -2.5, -0.2], "RPBE": [0.39, 1.92, -7.5, -3.9, -1.4], "bonds_at_the_saddle": "C–O 1.99 Å", "log10_prefactor": 13.0}, {"step": "CHCO* → CO* + CH*", "times": "4", "rev-vdW-DF2": [-0.8, 0.64, 7.1, 8.3, 9.1], "r²SCAN+rVV10": [-0.82, 0.8, 5.5, 6.9, 8.0], "optB88-vdW": [-0.8, 0.64, 7.1, 8.3, 9.1], "RPBE": [-1.05, 0.3, 10.8, 11.3, 11.7], "bonds_at_the_saddle": "C–C 1.64 Å", "log10_prefactor": 13.9}, {"step": "O2* → O2(g)", "times": "69/2", "rev-vdW-DF2": [2.22, 2.22, -6.6, -2.6, 0.2], "r²SCAN+rVV10": [2.15, 2.15, -5.9, -2.0, 0.7], "optB88-vdW": [2.24, 2.24, -6.9, -2.8, 0.0], "RPBE": [1.64, 1.64, -0.4, 2.5, 4.5], "log10_prefactor": 16.9}, {"step": "CH* + O* → HCO*", "times": "4", "rev-vdW-DF2": [0.38, 1.07, 1.2, 3.2, 4.6], "r²SCAN+rVV10": [0.35, 1.11, 0.8, 2.8, 4.3], "optB88-vdW": [0.37, 1.05, 1.4, 3.3, 4.7], "RPBE": [0.5, 1.2, -0.2, 2.0, 3.6], "bonds_at_the_saddle": "C–O 1.87 Å", "log10_prefactor": 12.6}, {"step": "HCO* → CO* + H*", "times": "4", "rev-vdW-DF2": [-0.99, 0.09, 13.0, 13.1, 13.1], "r²SCAN+rVV10": [-0.93, 0.09, 13.0, 13.1, 13.1], "optB88-vdW": [-1.05, 0.11, 12.9, 13.0, 13.1], "RPBE": [-1.36, 0.05, 13.0, 13.1, 13.1], "bonds_at_the_saddle": "C–H 1.42 Å", "log10_prefactor": 13.9}, {"step": "C* + O* → CO*", "times": "6/5", "rev-vdW-DF2": [-0.45, 1.25, -0.7, 1.6, 3.3], "r²SCAN+rVV10": [-0.34, 1.33, -1.5, 1.0, 2.7], "optB88-vdW": [-0.59, 1.19, 0.0, 2.2, 3.7], "RPBE": [-0.75, 1.32, -1.4, 1.0, 2.8], "bonds_at_the_saddle": "C–O 2.04 Å", "log10_prefactor": 12.7}, {"step": "CO* + O* → CO2*", "times": "13", "rev-vdW-DF2": [0.62, 1.23, -1.0, 1.3, 2.9], "r²SCAN+rVV10": [0.47, 1.14, -0.1, 2.0, 3.5], "optB88-vdW": [0.7, 1.29, -1.7, 0.7, 2.4], "RPBE": [1.05, 1.63, -5.2, -2.2, -0.1], "bonds_at_the_saddle": "C–O 1.89 Å", "log10_prefactor": 12.1}, {"step": "CO2* → CO2(g)", "times": "13", "rev-vdW-DF2": [0.69, 0.69, 9.2, 10.5, 11.4], "r²SCAN+rVV10": [1.05, 1.05, 5.5, 7.4, 8.7], "optB88-vdW": [0.61, 0.61, 10.0, 11.2, 11.9], "RPBE": [-0.37, 0.0, 13.0, 13.1, 13.1], "log10_prefactor": 16.6}, {"step": "H* + O* → OH*", "times": "33/10", "rev-vdW-DF2": [-0.11, 0.82, 5.0, 6.4, 7.4], "r²SCAN+rVV10": [-0.13, 0.86, 4.5, 6.1, 7.1], "optB88-vdW": [-0.13, 0.88, 4.3, 5.9, 7.0], "RPBE": [-0.14, 0.95, 3.6, 5.3, 6.5], "bonds_at_the_saddle": "O–H 1.46 Å", "log10_prefactor": 13.6}, {"step": "OH* + H* → H2O*", "times": "33/10", "rev-vdW-DF2": [0.49, 1.13, 2.1, 4.1, 5.5], "r²SCAN+rVV10": [0.58, 1.23, 1.0, 3.2, 4.7], "optB88-vdW": [0.49, 1.18, 1.5, 3.6, 5.1], "RPBE": [0.4, 1.26, 0.7, 2.9, 4.5], "bonds_at_the_saddle": "O–H 1.38 Å", "log10_prefactor": 14.0}, {"step": "H2O* → H2O(g)", "times": "33/10", "rev-vdW-DF2": [0.65, 0.65, 8.3, 9.4, 10.0], "r²SCAN+rVV10": [0.8, 0.8, 6.8, 8.1, 8.9], "optB88-vdW": [0.65, 0.65, 8.3, 9.3, 10.0], "RPBE": [0.23, 0.23, 12.8, 13.0, 13.1], "log10_prefactor": 15.1}]}, {"dose": "H2", "sum": "26/5 H2(g) + 26/5 O* → 26/5 H2O(g)", "steps": [{"step": "H2(g) → H2*", "times": "26/5", "rev-vdW-DF2": [-0.59, 0.0, 5.8, 5.7, 5.7], "r²SCAN+rVV10": [-0.75, 0.0, 5.8, 5.7, 5.7], "optB88-vdW": [-0.52, 0.0, 5.8, 5.7, 5.7], "RPBE": [-0.38, 0.0, 5.8, 5.7, 5.7]}, {"step": "H2* → 2 H*, with no saddle by assumption", "times": "26/5", "note": "Many starts of H2* fell apart as they relaxed on the learned potential PET-MAD, so the simulation lets it split and rejoin with no saddle, beside any path that has one. DFT didn't test that.", "reaction_energy_eV": {"rev-vdW-DF2": -0.54, "r²SCAN+rVV10": -0.6, "optB88-vdW": -0.52, "RPBE": -0.48}}, {"step": "H* + O* → OH*", "times": "52/5", "values": "as above"}, {"step": "2 OH* → H2O* + O*", "times": "26/5", "rev-vdW-DF2": [0.6, 0.68, 6.3, 7.4, 8.1], "r²SCAN+rVV10": [0.72, 0.75, 5.6, 6.7, 7.6], "optB88-vdW": [0.62, 0.68, 6.3, 7.3, 8.1], "RPBE": [0.54, 0.8, 5.0, 6.3, 7.2], "bonds_at_the_saddle": "O–H 1.30 Å, H–O 1.16 Å", "log10_prefactor": 13.3}, {"step": "H2O* → H2O(g)", "times": "26/5", "values": "as above"}]}]}, "competing_reactions": {"fastest_steps_of_each_reactant_and_ligand": {"Rh(EtCp)(chd)*": [{"step": "Rh(EtCp)(chd)* → Rh(EtCp)* + chd*", "values": "as above"}, {"step": "Rh(EtCp)(chd)* → Rh(chd)* + (EtCp)*", "note": "Its top is the highest of several saddles.", "rev-vdW-DF2": [-1.62, 0.17, 11.6, 11.9, 12.1], "r²SCAN+rVV10": [-1.68, 0.18, 11.5, 11.8, 12.0], "optB88-vdW": [-1.65, 0.09, 12.5, 12.6, 12.7], "RPBE": [-1.93, 0.08, 12.6, 12.7, 12.8], "bonds_at_the_saddle": "Rh–C 2.35 Å", "log10_prefactor": 13.4}, {"step": "Rh(EtCp)(chd)* → Rh(cyclo[CH2CHCHCHCHCH])(EtCp)* + H*", "note": "In DFT further bonds parted beyond its top.", "rev-vdW-DF2": [-1.68, 0.55, 8.8, 9.6, 10.2], "r²SCAN+rVV10": [-1.86, 0.56, 8.7, 9.5, 10.1], "optB88-vdW": [-1.62, 0.63, 7.9, 8.8, 9.5], "RPBE": [-1.75, 0.62, 8.0, 8.9, 9.6], "bonds_at_the_saddle": "C–H 1.51 Å", "log10_prefactor": 14.4}, {"step": "Rh(EtCp)(chd)* → Rh(EtCp)(chd)(g)", "rev-vdW-DF2": [3.63, 3.63, -20.8, -13.9, -9.1], "r²SCAN+rVV10": [4.24, 4.24, -27.3, -19.2, -13.6], "optB88-vdW": [3.56, 3.56, -20.1, -13.3, -8.6], "RPBE": [0.45, 0.45, 13.0, 13.1, 13.1], "log10_prefactor": 18.0}], "O3*": [{"step": "O3* → O2* + O*", "note": "Its lowest proposed path had no saddle. Any further barrier is the height of a pose on that path over the lowest one.", "rev-vdW-DF2": [-2.81, 0.03, 11.3, 11.3, 11.4], "r²SCAN+rVV10": [-2.96, 0.0, 13.0, 13.1, 12.9], "optB88-vdW": [-2.83, 0.03, 11.2, 11.3, 11.3], "RPBE": [-2.73, 0.51, 6.2, 7.2, 7.8], "log10_prefactor": 11.6}, {"step": "O3* → O3(g)", "rev-vdW-DF2": [3.05, 3.05, -16.2, -10.7, -6.8], "r²SCAN+rVV10": [3.37, 3.37, -19.6, -13.5, -9.2], "optB88-vdW": [3.12, 3.12, -17.0, -11.4, -7.4], "RPBE": [2.37, 2.37, -9.0, -4.7, -1.8], "log10_prefactor": 16.1}], "H2*": [{"step": "H2* → 2 H*", "rev-vdW-DF2": [-0.54, 0.01, 13.0, 13.1, 13.1], "r²SCAN+rVV10": [-0.6, 0.0, 13.0, 13.1, 13.1], "optB88-vdW": [-0.52, 0.03, 13.0, 13.1, 13.1], "RPBE": [-0.48, 0.02, 13.0, 13.1, 13.1], "bonds_at_the_saddle": "H–H 1.06 Å", "log10_prefactor": 13.2}, {"step": "H2* → H2(g)", "values": "as above"}], "(EtCp)*": [{"step": "(EtCp)* → cyclo[C(CHCH3)CHCHCHCH]* + H*", "rev-vdW-DF2": [-0.36, 0.36, 10.0, 10.5, 10.8], "r²SCAN+rVV10": [-0.47, 0.31, 10.5, 10.9, 11.2], "optB88-vdW": [-0.31, 0.44, 9.1, 9.8, 10.2], "RPBE": [-0.02, 0.5, 8.5, 9.3, 9.8], "bonds_at_the_saddle": "C–H 1.42 Å", "log10_prefactor": 13.6}, {"step": "(EtCp)* + O* → cyclo[C(CHCH3)CHCHCHCH]* + OH*", "rev-vdW-DF2": [-0.47, 1.08, 2.2, 4.0, 5.3], "r²SCAN+rVV10": [-0.61, 1.09, 2.1, 3.9, 5.2], "optB88-vdW": [-0.44, 1.12, 1.8, 3.6, 5.0], "RPBE": [-0.16, 1.38, -1.0, 1.3, 3.0], "bonds_at_the_saddle": "C–H 1.38 Å, H–O 1.36 Å", "log10_prefactor": 13.5}], "chd*": [{"step": "chd* → cyclo[CH2CHCHCHCHCH]* + H*", "values": "as above"}, {"step": "chd* → chd(g)", "rev-vdW-DF2": [2.94, 2.94, -13.0, -7.6, -3.9], "r²SCAN+rVV10": [3.33, 3.33, -17.1, -11.1, -6.8], "optB88-vdW": [2.88, 2.88, -12.4, -7.2, -3.5], "RPBE": [1.52, 1.52, 2.1, 4.8, 6.7], "log10_prefactor": 18.2}]}, "the_precursor_alone": {"about": "One dose and purge of the precursor on the clean face at 400 °C, in rev-vdW-DF2's simulation.", "gases_given_off_less_taken_up_per_nm2": {"H2(g)": 9.4, "Rh(EtCp)(chd)(g)": -1.9, "C6H6(g)": 0.62, "chd(g)": 0.16, "cyclo[C(CHCH3)CHCHCHCH](g)": 0.13}, "left_on_each_nm2": {"CCHCHCC*": 3.3, "C*": 0.63, "CCHCC*": 0.26, "CCHC*": 0.17, "C2*": 0.14}, "one_of_its_routes": "Rh(EtCp)(chd)(g) → Rh(s) + C6H6(g) + 7/5 CCHCHCC* + 41/10 H2(g)", "steps": [{"step": "Rh(EtCp)(chd)(g) → Rh(EtCp)(chd)*", "values": "as above"}, {"step": "Rh(EtCp)(chd)* → Rh(EtCp)* + chd*", "values": "as above"}, {"step": "Rh(EtCp)* → Rh(cyclo[C(CHCH3)CHCHCHCH])* + H*", "values": "as above"}, {"step": "Rh(cyclo[C(CHCH3)CHCHCHCH])* → Rh* + cyclo[C(CHCH3)CHCHCHCH]*", "values": "as above"}, {"step": "cyclo[C(CHCH3)CHCHCHCH]* → cyclo[C(CHCH2)CHCHCHCH]* + H*", "values": "as above"}, {"step": "cyclo[C(CHCH2)CHCHCHCH]* → cyclo[C(CHCH)CHCHCHCH]* + H*", "values": "as above"}, {"step": "cyclo[C(CHCH)CHCHCHCH]* → cyclo[C(CHCH)CCHCHCH]* + H*", "values": "as above"}, {"step": "chd* → cyclo[CH2CHCHCHCHCH]* + H*", "values": "as above"}, {"step": "cyclo[C(CHCH)CCHCHCH]* → cyclo[C(CHC)CCHCHCH]* + H*", "values": "as above"}, {"step": "cyclo[CH2CHCHCHCHCH]* → C6H6* + H*", "values": "as above"}, {"step": "cyclo[C(CHC)CCHCHCH]* → cyclo[C(CHC)CCCHCH]* + H*", "values": "as above"}, {"step": "cyclo[C(CHC)CCCHCH]* → CCHCHC(C)CHC*", "values": "as above"}, {"step": "CCHCHC(C)CHC* → CCHCHCC* + CHC*", "values": "as above"}, {"step": "C6H6* → C6H6(g)", "rev-vdW-DF2": [2.54, 2.54, -9.5, -4.9, -1.7], "r²SCAN+rVV10": [2.94, 2.94, -13.8, -8.4, -4.6], "optB88-vdW": [2.4, 2.4, -8.0, -3.7, -0.6], "RPBE": [0.98, 0.98, 7.2, 8.9, 10.1], "log10_prefactor": 17.5}, {"step": "CHC* → C2* + H*", "times": "3/5", "rev-vdW-DF2": [0.39, 1.05, 3.4, 5.1, 6.4], "r²SCAN+rVV10": [0.32, 1.05, 3.4, 5.2, 6.4], "optB88-vdW": [0.44, 1.11, 2.7, 4.6, 5.9], "RPBE": [0.48, 1.13, 2.5, 4.5, 5.8], "bonds_at_the_saddle": "C–H 1.56 Å", "log10_prefactor": 14.4}, {"step": "C2* → 2 C*", "times": "3/5", "rev-vdW-DF2": [-0.57, 1.45, -1.9, 0.8, 2.6], "r²SCAN+rVV10": [-0.72, 1.53, -2.7, 0.1, 2.0], "optB88-vdW": [-0.42, 1.48, -2.2, 0.5, 2.3], "RPBE": [-0.5, 1.4, -1.4, 1.2, 2.9], "bonds_at_the_saddle": "C–C 1.93 Å", "log10_prefactor": 13.5}, {"step": "CHC* + C* → CCHC*", "times": "2/5", "values": "as above"}, {"step": "CCHC* + C* → CCHCC*", "times": "2/5", "values": "as above"}, {"step": "CCHCC* + H* → CCHCHC*", "times": "2/5", "values": "as above"}, {"step": "CCHCHC* + C* → CCHCHCC*", "times": "2/5", "values": "as above"}, {"step": "2 H* → H2*, with no saddle by assumption", "times": "41/10", "values": "as above"}, {"step": "H2* → H2(g)", "times": "41/10", "values": "as above"}, {"step": "Rh* → Rh(s)", "values": "as above"}]}, "by_thermodynamics": {"about": "Each reactant's most favourable overall reaction by itself or with the film, whatever its rate, among the calculated solids and this network's gases, by rev-vdW-DF2's free energy at 300 °C.", "Rh(EtCp)(chd)": {"reaction": "Rh(EtCp)(chd)(g) → Rh(s) + 35/4 C(s) + 17/4 CH4(g)", "electronic energy, and free energy at 200, 300 and 400 °C with each gas at 1 bar, in eV": {"rev-vdW-DF2": [-5.1, -7.24, -7.64, -8.02], "r²SCAN+rVV10": [-5.25, -7.4, -7.79, -8.17], "optB88-vdW": [-5.29, -7.44, -7.83, -8.21], "RPBE": [-4.25, -6.39, -6.79, -7.17]}, "agreement": "The functionals agree on the sign at 300 °C, where they differ by up to 1.04 eV, or 14% of its mean size."}, "O3": {"reaction": "3/2 Rh(s) + O3(g) → 3/2 RhO2(s)", "electronic energy, and free energy at 200, 300 and 400 °C with each gas at 1 bar, in eV": {"rev-vdW-DF2": [-5.55, -4.43, -4.21, -3.99], "r²SCAN+rVV10": [-6.35, -5.22, -5.01, -4.79], "optB88-vdW": [-5.94, -4.82, -4.6, -4.38], "RPBE": [-4.22, -3.1, -2.88, -2.67]}, "agreement": "The functionals agree on the sign at 300 °C, where they differ by up to 2.13 eV, or 51% of its mean size."}, "H2": "none"}, "decomposition_in_the_gas": {"method": "Single points in Gaussian bases in our DFT code, on PBE0-D3(BJ) structures, for the single steps that a search with the learned potential OrbMol-v2 found likeliest. Saddles have transition-state theory's rates, and bonds that break without one a ceiling, from rejoining at every collision. The rates are for 10 Pa of the vapour in 100 Pa of N2, and are forward ones alone, so less is lost where the products rejoin. Surfaces, chains and routes of several steps aren't counted, and can be far faster. Against 5 measured rates of silanes' and aluminium alkyls' eliminations at high pressure, the rates were off by a mean factor of 18.1 in ωB97M-V, 19.8 in PBE0-D3(BJ) and 86.0 in r²SCAN-D4. As free-energy barriers, in ωB97M-V, 8 differences between them of over 0.2 eV (0.68 on average) were 29% off, and 100% had the right sign. So ωB97M-V missed our pass mark (tenfold, with differences under 50% off and 85% right in sign). No transition metal's rate was checked, nor the slowing at low pressure. These rates aren't in the simulation.", "Rh(EtCp)(chd)": {"fastest_at_400_°C": "Rh(EtCp)(chd) → Rh(EtCp) + chd", "doubts": ["A cyclic diene can pass its hydrogens to the metal and on to another ligand, or lose them as H2, in several steps, which the total lacks.", "Some of these results are doubtful; see the notes after them."], "log10 of a ceiling on the calculated channels' forward rate per second at 200, 300 and 400 °C": {"ωB97M-V": [-13.1, -7.1, -2.9], "PBE0-D3(BJ)": [-15.3, -8.9, -4.4], "r²SCAN-D4": [-17.5, -10.7, -6.0], "ωB97M(2)": [-20.3, -13.0, -7.9], "CCSD(T)": [-18.8, -11.8, -6.9]}, "notes_on_the_results": {"doubts": ["The fastest channel, Rh(EtCp)(chd) → Rh(EtCp) + chd, needs a change of spin, so its real rate may be lower by many powers of ten.", "ωB97M-V's energy of Rh(EtCp)(chd) → Rh(EtCp) + chd is 52 kJ/mol below CCSD(T)'s 373 (both electronic), so the main value is unsure."]}}, "O3": {"fastest_at_400_°C": "O3 → O2 + O", "log10 of a ceiling on the calculated channels' forward rate per second at 200, 300 and 400 °C": {"ωB97M-V": [0.5, 1.8, 2.7], "PBE0-D3(BJ)": [0.5, 1.8, 2.7], "r²SCAN-D4": [-1.4, 0.2, 1.4], "ωB97M(2)": [0.3, 1.6, 2.5], "CCSD(T)": [-1.6, 0.1, 1.3]}}, "H2": {"fastest_at_400_°C": "H2 → 2 H", "log10 of a ceiling on the calculated channels' forward rate per second at 200, 300 and 400 °C": {"ωB97M-V": [-39.8, -31.6, -25.8], "PBE0-D3(BJ)": [-38.0, -30.1, -24.5], "r²SCAN-D4": [-39.4, -31.3, -25.6], "ωB97M(2)": [-39.8, -31.6, -25.8], "CCSD(T)": [-40.2, -31.9, -26.1]}}}}, "simulated_growth": {"about": "Simulated every 25 °C. Growth is the metal's atoms a nm² in the last cycle, and counts from 0.15. It's unlimited, as in chemical vapour deposition, if it's over 30 or if a dose of the precursor by itself still deposits over a quarter as much after 200 to 1,900 s of it, on the shared steps, which lack any traps or routes that this cycle's add. That deposit may then still be changing, by tenfold or more. What one reactant deposits otherwise is named at about that share, and etching is a net loss of the metal. Such rates assume an endless supply of gas. Self-limited growth needn't be saturated, since the cycle may clear the residues that stop a reactant by itself. A window is where growth is self-limited, the metal's share of the deposit is within 9 at.% of the film's, the precursor doesn't go on depositing with its residues, and no foreign solid is named. One is named only if it's favoured at the end of every dose (in unlimited growth, of the precursor's), among the elements and the incomplete set of compounds, nearly all binary, that were calculated. The face also has to hold over one atom a nm² of each of its foreign elements, even if only in whole ligands, so a solid may be favoured within a window too. Of several, the one that gains most for each of its atoms is named, though another may be more stable. Where the cycles swing, and no solid passes that test in all of them, one that passes it in over half of them is named. Wherever growth passed those tests as self-limited, up to five cycles were also run with the precursor's dose 100 times as long, and likewise with that of any co-reactant with Al or Zn. The precursor's part of a deposit is its metal, and that co-reactant's is all the rest. Unless that part was then under 4.5 atoms a nm², or under 7.5 times the usual growth, whole runs followed with the dose 10 and 100 times as long, and one that swings gives its mean. A rise from one length to the next is steep if each usual dose's length adds over 0.15 atoms a nm², and over a quarter of the usual growth. Growth doesn't count as self-limited where that part passes 45 atoms a nm² (80 for the precursor on a metal, with a co-reactant of Si or B, or with one of Al or Zn where the precursor alone deposits under 0.15) with or after a steep rise, even if it then levels off. Where the hundredfold dose gave under 45, but over 13.5 and over 22.5 times the usual growth, a dose 1,000 times as long was run too, which counts only if its own rise is steep. All those runs start from the clean face, which a longer dose can poison sooner, so a rise can be missed. The amounts are given up to 400 °C, and not for the further runs. All four functionals put every checked deposition from a halide, a carbonyl or RuO4 too far uphill, by about half of its enthalpy's mean size, so a lack of growth, or etching, may be false even where they agree.", "doubt": "At 100 °C in RPBE the deposit rises in step with the precursor's dose, though the precursor alone deposits almost nothing. That run has only the shared steps, and may crowd the precursor's own O, N or Si differently, so either result may be false. In the model all sites are alike, and each fragment and top has the best place that was found, so on this face every site can act as the step's edge, and the terraces have no paths of their own. As the precursor lands, a ligand already lets go of much of its hold on the metal, so its binding includes that, and its first barriers aren't those of the whole molecule. Whether a search finds such a form is partly chance, and can make similar precursors' binding differ by over 2 eV. The precursor's carbon has no sink in the model's main runs, so any that stays shuts the face, and limits the growth by assumption. A lack of deposition by the precursor alone, or a window's upper end, is therefore no sign that it's stable. In the other limit, if its carbon can also become graphite with no barrier, which may be too easy, the precursor alone first goes on depositing at 275 °C in rev-vdW-DF2. Only bare C atoms and chains become graphite, so any other fragments can jam the face, and delay that by over 100 K. RhO2 leaves as fast as its vapour pressure in the model allows at 375 to 650 °C in RPBE. That rate is an upper bound, and the pressure can be several powers of ten off, so any etching, onset or end of growth there is unsure. Growth counts as self-limited at 150 to 175 °C in RPBE, though it's unlimited at a lower temperature. Only thresholds tell the two apart, so it may still rise in step with the dose. At 150 °C in rev-vdW-DF2; 175 °C in r²SCAN+rVV10; 175 °C in optB88-vdW the cycles don't settle, but swing, and their mean is given. Such swings need the model's uniform layer, and may not be real. Up to 400 °C the film is etched as RhO2 in only some functionals (400 °C in RPBE), so that may be their error. At 400 °C that gas's vapour pressure is about 1e-16 Pa in rev-vdW-DF2, 1e-21 Pa in r²SCAN+rVV10, 1e-17 Pa in optB88-vdW and 1e-4 Pa in RPBE. Near or below the simulated amounts of O*, DFT's layers rebuild the face or react, so their saturation is unsure, and a real face may go on reacting.", "rev-vdW-DF2": {"outcomes": {"50 to 125 °C": "no growth of Rh", "150 to 650 °C": "self-limited growth"}, "°C": [100, 150, 200, 250, 300, 350, 400], "Rh in a cycle": [0.017, 1.5, 2.8, 2.2, 1.7, 1.7, 1.9], "Rh from the precursor alone, with no sink for its carbon": [0, 0, 0, 0, 0, 0, 0], "Rh from the precursor alone, if its residues can form solids, and its carbon graphite, with no barrier": [0, 0, 0, 0.0068, 2.9, 3.6, 8.0], "where_the_layer_swings_from_cycle_to_cycle_so_that_the_last_ones'_mean_is_given": "150 °C", "C left in broken ligands by its first dose": [20, 20, 20, 19, 18, 18, 19], "at_125_°C_where_the_cycles_give_no_growth": {"left_on_each_nm2": {"CCHCHC(C)CHC*": 2.2, "CCHCHCHC*": 0.41, "H*": 0.35, "CCHCHCHCCHC*": 0.34}, "most_limiting_step": "CCHCHC(C)CHC* → CCHCHCC* + CHC*, in the dose and purge of H2. Its barrier on the bare face is 1.13 eV. Made ten times faster both ways, it raises the growth a few cycles later from 0.016 to 0.48, the most of 49 tried that pile up no residue. Over the last 20 of 200 more cycles the mean growth is 2 with that haste, and 0.014 without."}}, "r²SCAN+rVV10": {"outcomes": {"50 to 150 °C": "no growth of Rh", "175 to 650 °C": "self-limited growth"}, "°C": [100, 150, 200, 250, 300, 350, 400], "Rh in a cycle": [0.017, 0.016, 2.8, 2.5, 2.2, 1.7, 1.7], "Rh from the precursor alone, with no sink for its carbon": [0, 0, 0, 0, 0, 0, 0], "Rh from the precursor alone, if its residues can form solids, and its carbon graphite, with no barrier": [0, 0, 0.0069, 0, 3.1, 3.1, 4.5], "still_changing_in_the_last_cycle": "75 °C", "where_the_layer_swings_from_cycle_to_cycle_so_that_the_last_ones'_mean_is_given": "175 °C", "C left in broken ligands by its first dose": [20, 20, 20, 20, 20, 19, 19], "at_150_°C_where_the_cycles_give_no_growth": {"left_on_each_nm2": {"H*": 4.5, "CCHCHC(C)CHC*": 2.1, "CCHCHCHCCHC*": 0.47, "CCHCHCHC*": 0.29}, "most_limiting_step": "CCHCHC(C)CHC* → CCHCHCC* + CHC*, in the dose and purge of H2. Its barrier on the bare face is 1.18 eV. Made ten times faster both ways, it raises the growth a few cycles later from 0.016 to 2.6, the most of 45 tried that pile up no residue. Over the last 20 of 200 more cycles the mean growth is 2.6 with that haste, and 0.015 without."}}, "optB88-vdW": {"outcomes": {"50 to 150 °C": "no growth of Rh", "175 to 650 °C": "self-limited growth"}, "°C": [100, 150, 200, 250, 300, 350, 400], "Rh in a cycle": [0.018, 0.02, 2.9, 2.8, 2.1, 2.0, 3.4], "Rh from the precursor alone, with no sink for its carbon": [0, 0, 0, 0, 0, 0, 0], "Rh from the precursor alone, if its residues can form solids, and its carbon graphite, with no barrier": [0, 0, 0.015, 0.0076, 4.2, 5.7, 13], "still_changing_in_the_last_cycle": "50 °C", "where_the_layer_swings_from_cycle_to_cycle_so_that_the_last_ones'_mean_is_given": "175 °C", "C left in broken ligands by its first dose": [20, 20, 20, 20, 19, 19, 19], "at_150_°C_where_the_cycles_give_no_growth": {"left_on_each_nm2": {"CCHCHC(C)CHC*": 2.8}, "most_limiting_step": "CCHCHC(C)CHC* → CCHCHCC* + CHC*, in the dose and purge of H2. Its barrier on the bare face is 1.21 eV. Made ten times faster both ways, it raises the growth a few cycles later from 0.02 to 0.044, the most of 42 tried that pile up no residue. Over the last 20 of 200 more cycles the mean growth is 1.6 with that haste, and 0.02 without."}}, "RPBE": {"outcomes": {"50 to 75 °C": "unlimited growth, with solid C favoured", "100 to 125 °C": "growth; the deposit rises steeply with a longer dose of Rh(EtCp)(chd), to several layers", "150 to 175 °C": "self-limited growth", "200 to 375 °C": "unlimited growth, with solid C favoured", "400 to 650 °C": "etching"}, "°C": [100, 150, 200, 250, 300, 350, 400], "Rh in a cycle": [2.4, 3.3, 2.8, 2.5, 1.9, 1.4, -1.8], "Rh from the precursor alone, with no sink for its carbon": [0.024, 0, 1.2, 0.98, 0.9, 0.81, 0.31], "Rh from the precursor alone, if its residues can form solids, and its carbon graphite, with no barrier": [2.1, 0.3, 0.85, 3.4, 7.5, 4.8, 3.2], "atoms a nm² in a cycle with longer doses of Rh(EtCp)(chd)": {"100 °C": {"times as long": [1, 10, 100], "Rh": [2.4, 22, 210]}, "125 °C": {"times as long": [1, 10, 100], "Rh": [2.9, 19, 66]}}, "C left in broken ligands by its first dose": [13, 14, 12, 11, 8.2, 5.0, 4.7]}, "rev-vdW-DF2, if every adsorbate crowds every other": {"50 to 225 °C": "no growth of Rh, with solid RhO2 favoured", "250 °C": "no growth of Rh, with solid C favoured", "275 °C": "self-limited growth, with solid C favoured", "300 to 650 °C": "self-limited growth"}}, "one_simulated_cycle": {"about": "Cycle 3 of rev-vdW-DF2's simulation at 275 °C, on each nm². Only the largest amounts are given.", "doses": [{"dose": "Rh(EtCp)(chd)", "gases_given_off_less_taken_up": {"H2(g)": 8.8, "Rh(EtCp)(chd)(g)": -1.8, "C6H6(g)": 0.85, "chd(g)": 0.012}, "left_after_its_purge": {"CCHCHCC*": 2.0, "CCHCHCHC*": 1.4, "C2*": 0.69}}, {"dose": "O3", "gases_given_off_less_taken_up": {"O2(g)": 100000, "O3(g)": -69000, "CO2(g)": 18, "H2O(g)": 4.1, "CO(g)": 0.1}, "left_after_its_purge": {"O*": 21, "RhO2*": 0.21}}, {"dose": "H2", "gases_given_off_less_taken_up": {"H2(g)": -22, "H2O(g)": 22}, "left_after_its_purge": {}}]}, "simulated_window_up_to_400_°C": {"rev-vdW-DF2": "150 to 400 °C", "r²SCAN+rVV10": "175 to 400 °C", "optB88-vdW": "175 to 400 °C", "RPBE": "150 to 175 °C", "agreement": "All have one, and share 175 °C.", "rev-vdW-DF2, if every adsorbate crowds every other": "300 to 400 °C", "rev-vdW-DF2, if the steps whose tops weren't found have no barrier": "150 to 400 °C", "what the precursor's own deposition leaves of each window if its carbon can also become graphite with no barrier": {"rev-vdW-DF2": "150 to 250 °C", "r²SCAN+rVV10": "175 to 275 °C", "optB88-vdW": "175 to 250 °C", "RPBE": "150 °C"}, "caveat": "Within rev-vdW-DF2's window, a long dose of the precursor by itself favours solid C. It might go on decomposing on that solid, which the model can't show, so a real window may end far lower.", "solids_within_a_cycle": "At 275 °C rev-vdW-DF2 favours solid C after Rh(EtCp)(chd), by 0.80 eV an atom; and RhO2 after O3, by 1.03 eV an atom. The model keeps such atoms on top, for another dose to remove, so a real film may be less pure, or that solid."}}